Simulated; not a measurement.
{"series": "On GaF₃(01-12) at its fivefold site, SiL₄ hands one L to one Ga atom, and leaves with one of the surface's halogen atoms", "what_changes": "the ligand L", "about": "These values are gathered from the members' own records, and the series may have further members that aren't given here. A pair of members is compared in the methods that have both. The methods disagree on it if two put it in opposite orders, each by more than any stated margin, and it's otherwise too close to tell if one is within that margin. Signs are counted likewise. A percentage is null where the mean size is within the margin. Agreement between methods doesn't show that they're right.", "quantities": [{"quantity": "the barrier from the lowest earlier minimum on the surface to the saddle, in eV", "methods_and_checks": ["A model of a step in thermal atomic layer etching. Materials and reagents are varied systematically, so this pair needn't be a known or workable etch. A star marks what is bound to the surface. Each gas is the one written molecule, though some would condense or form dimers, as those of Al and Ga do strongly. Plane-wave PAW DFT on slabs in the DFT code, with no zero-point terms. A learned potential proposed the structures, r²SCAN+rVV10 converged them, and any other method is a single point on those. This sort missed our check against the temperatures at which chlorosilanes begin to exchange Cl for F on fluoride powders, which tests only an order. Over 14 cases, the path's highest point over the free reagent in r²SCAN+rVV10 put 16 of 22 like pairs (73%) in the measured order, where the mark was 75% and chance gives 50%. No other reagent or sort of surface was tested. Si(CH₃)₄, which doesn't react, lay above SiCl₄ on 5 of the 5 fluorides that have both values, where the mark was 5 of 6. No single step's measured barrier was found. RPBE has no dispersion term, so can put a state that dispersion binds, as it does a large adsorbed molecule, far too high. The methods' agreement is therefore also counted without it. A search with twice the effort and another seed led DFT to a highest saddle or a product over 0.1 eV lower in 8 of 28 repeated cases (by up to 1.19 eV), and to another sort of outcome in 3. On bare oxides alone, it found a lower one in 4 of 7. "], "members": [{"member": "CH₃", "note": "F* + Si(CH₃)₄ → CH₃* + SiF(CH₃)₃. Si goes to a terminal F that isn't bonded to that Ga atom. In r²SCAN+rVV10 this path's own products lie 0.3 eV above the saddle.", "r²SCAN+rVV10": 0.76, "HSE06-D3(BJ)": 0.8, "rev-vdW-DF2": 0.67, "RPBE": 0.79, "ωB97M-V": 0.63}, {"member": "Cl", "note": "F* + SiCl₄ → Cl* + SiFCl₃. Si goes to a terminal F that isn't bonded to that Ga atom.", "r²SCAN+rVV10": 0.35, "HSE06-D3(BJ)": 0.36, "rev-vdW-DF2": 0.38, "RPBE": 0.7, "ωB97M-V": 0.34}], "agreement": {"margin": 0.03, "all methods but RPBE": {"on_each_member's_sign": {"agree": 2, "disagree": 0}, "on_each_pair's_order": {"agree": 1, "disagree": 0}}, "all methods": {"on_each_member's_sign": {"agree": 2, "disagree": 0}, "on_each_pair's_order": {"agree": 1, "disagree": 0}}, "HSE06-D3(BJ) against r²SCAN+rVV10": {"on_each_member's_sign": {"agree": 2, "disagree": 0}, "on_each_pair's_order": {"agree": 1, "disagree": 0}, "mean_difference": 0.025, "mean_absolute_difference_as_percent_of_the_mean_size": 4.5, "mean_absolute_difference_in_changes_between_members_as_percent_of_their_mean_size": 7.3}, "rev-vdW-DF2 against r²SCAN+rVV10": {"on_each_member's_sign": {"agree": 2, "disagree": 0}, "on_each_pair's_order": {"agree": 1, "disagree": 0}, "mean_difference": -0.03, "mean_absolute_difference_as_percent_of_the_mean_size": 10.8, "mean_absolute_difference_in_changes_between_members_as_percent_of_their_mean_size": 29.3}, "ωB97M-V against r²SCAN+rVV10": {"on_each_member's_sign": {"agree": 2, "disagree": 0}, "on_each_pair's_order": {"agree": 1, "disagree": 0}, "mean_difference": -0.07, "mean_absolute_difference_as_percent_of_the_mean_size": 12.6, "mean_absolute_difference_in_changes_between_members_as_percent_of_their_mean_size": 29.3}, "RPBE against r²SCAN+rVV10": {"on_each_member's_sign": {"agree": 2, "disagree": 0}, "on_each_pair's_order": {"agree": 1, "disagree": 0}, "mean_difference": 0.19, "mean_absolute_difference_as_percent_of_the_mean_size": 34.2, "mean_absolute_difference_in_changes_between_members_as_percent_of_their_mean_size": 78.0}}}, {"quantity": "the largest rise on the whole way from the reactants to the products, any desorption included, in eV", "methods_and_checks": ["A model of a step in thermal atomic layer etching. Materials and reagents are varied systematically, so this pair needn't be a known or workable etch. A star marks what is bound to the surface. Each gas is the one written molecule, though some would condense or form dimers, as those of Al and Ga do strongly. Plane-wave PAW DFT on slabs in the DFT code, with no zero-point terms. A learned potential proposed the structures, r²SCAN+rVV10 converged them, and any other method is a single point on those. This sort missed our check against the temperatures at which chlorosilanes begin to exchange Cl for F on fluoride powders, which tests only an order. Over 14 cases, the path's highest point over the free reagent in r²SCAN+rVV10 put 16 of 22 like pairs (73%) in the measured order, where the mark was 75% and chance gives 50%. No other reagent or sort of surface was tested. Si(CH₃)₄, which doesn't react, lay above SiCl₄ on 5 of the 5 fluorides that have both values, where the mark was 5 of 6. No single step's measured barrier was found. RPBE has no dispersion term, so can put a state that dispersion binds, as it does a large adsorbed molecule, far too high. The methods' agreement is therefore also counted without it. A search with twice the effort and another seed led DFT to a highest saddle or a product over 0.1 eV lower in 8 of 28 repeated cases (by up to 1.19 eV), and to another sort of outcome in 3. On bare oxides alone, it found a lower one in 4 of 7. "], "members": [{"member": "CH₃", "note": "F* + Si(CH₃)₄ → CH₃* + SiF(CH₃)₃. Si goes to a terminal F that isn't bonded to that Ga atom. In r²SCAN+rVV10 this path's own products lie 0.3 eV above the saddle.", "r²SCAN+rVV10": 1.55, "HSE06-D3(BJ)": 1.39, "rev-vdW-DF2": 1.24, "RPBE": 0.87, "ωB97M-V": 1.51}, {"member": "Cl", "note": "F* + SiCl₄ → Cl* + SiFCl₃. Si goes to a terminal F that isn't bonded to that Ga atom. In r²SCAN+rVV10 it is the leaving molecule's desorption (with any later settling of the surface), after the exchange, from the most strongly bound state that a separate search found, into which no path was calculated. Along the path alone it's 0.54 eV.", "r²SCAN+rVV10": 1.01, "HSE06-D3(BJ)": 0.88, "rev-vdW-DF2": 0.74, "RPBE": 1.13, "ωB97M-V": 0.97}], "agreement": {"margin": 0.03, "all methods but RPBE": {"on_each_member's_sign": {"agree": 2, "disagree": 0}, "on_each_pair's_order": {"agree": 1, "disagree": 0}}, "all methods": {"on_each_member's_sign": {"agree": 2, "disagree": 0}, "on_each_pair's_order": {"agree": 0, "disagree": 1}}, "HSE06-D3(BJ) against r²SCAN+rVV10": {"on_each_member's_sign": {"agree": 2, "disagree": 0}, "on_each_pair's_order": {"agree": 1, "disagree": 0}, "mean_difference": -0.145, "mean_absolute_difference_as_percent_of_the_mean_size": 11.3, "mean_absolute_difference_in_changes_between_members_as_percent_of_their_mean_size": 5.6}, "rev-vdW-DF2 against r²SCAN+rVV10": {"on_each_member's_sign": {"agree": 2, "disagree": 0}, "on_each_pair's_order": {"agree": 1, "disagree": 0}, "mean_difference": -0.29, "mean_absolute_difference_as_percent_of_the_mean_size": 22.7, "mean_absolute_difference_in_changes_between_members_as_percent_of_their_mean_size": 7.4}, "ωB97M-V against r²SCAN+rVV10": {"on_each_member's_sign": {"agree": 2, "disagree": 0}, "on_each_pair's_order": {"agree": 1, "disagree": 0}, "mean_difference": -0.04, "mean_absolute_difference_as_percent_of_the_mean_size": 3.1, "mean_absolute_difference_in_changes_between_members_as_percent_of_their_mean_size": 0.0}, "RPBE against r²SCAN+rVV10": {"on_each_member's_sign": {"agree": 2, "disagree": 0}, "on_each_pair's_order": {"agree": 0, "disagree": 1}, "mean_difference": -0.28, "mean_absolute_difference_as_percent_of_the_mean_size": 31.2, "mean_absolute_difference_in_changes_between_members_as_percent_of_their_mean_size": 148.1}}}, {"quantity": "the saddle's energy from the gas, in eV", "methods_and_checks": ["A model of a step in thermal atomic layer etching. Materials and reagents are varied systematically, so this pair needn't be a known or workable etch. A star marks what is bound to the surface. Each gas is the one written molecule, though some would condense or form dimers, as those of Al and Ga do strongly. Plane-wave PAW DFT on slabs in the DFT code, with no zero-point terms. A learned potential proposed the structures, r²SCAN+rVV10 converged them, and any other method is a single point on those. This sort missed our check against the temperatures at which chlorosilanes begin to exchange Cl for F on fluoride powders, which tests only an order. Over 14 cases, the path's highest point over the free reagent in r²SCAN+rVV10 put 16 of 22 like pairs (73%) in the measured order, where the mark was 75% and chance gives 50%. No other reagent or sort of surface was tested. Si(CH₃)₄, which doesn't react, lay above SiCl₄ on 5 of the 5 fluorides that have both values, where the mark was 5 of 6. No single step's measured barrier was found. RPBE has no dispersion term, so can put a state that dispersion binds, as it does a large adsorbed molecule, far too high. The methods' agreement is therefore also counted without it. A search with twice the effort and another seed led DFT to a highest saddle or a product over 0.1 eV lower in 8 of 28 repeated cases (by up to 1.19 eV), and to another sort of outcome in 3. On bare oxides alone, it found a lower one in 4 of 7. "], "members": [{"member": "CH₃", "note": "F* + Si(CH₃)₄ → CH₃* + SiF(CH₃)₃. Si goes to a terminal F that isn't bonded to that Ga atom. In r²SCAN+rVV10 this path's own products lie 0.3 eV above the saddle.", "r²SCAN+rVV10": -0.34, "HSE06-D3(BJ)": -0.18, "rev-vdW-DF2": -0.22, "RPBE": 0.87, "ωB97M-V": -0.36}, {"member": "Cl", "note": "F* + SiCl₄ → Cl* + SiFCl₃. Si goes to a terminal F that isn't bonded to that Ga atom.", "r²SCAN+rVV10": -0.39, "HSE06-D3(BJ)": -0.27, "rev-vdW-DF2": -0.15, "RPBE": 1.13, "ωB97M-V": -0.35}], "agreement": {"margin": 0.03, "all methods but RPBE": {"on_each_member's_sign": {"agree": 2, "disagree": 0}, "on_each_pair's_order": {"agree": 0, "disagree": 1}}, "all methods": {"on_each_member's_sign": {"agree": 0, "disagree": 2}, "on_each_pair's_order": {"agree": 0, "disagree": 1}}, "HSE06-D3(BJ) against r²SCAN+rVV10": {"on_each_member's_sign": {"agree": 2, "disagree": 0}, "on_each_pair's_order": {"agree": 1, "disagree": 0}, "mean_difference": 0.14, "mean_absolute_difference_as_percent_of_the_mean_size": 38.4, "mean_absolute_difference_in_changes_between_members_as_percent_of_their_mean_size": 80.0}, "rev-vdW-DF2 against r²SCAN+rVV10": {"on_each_member's_sign": {"agree": 2, "disagree": 0}, "on_each_pair's_order": {"agree": 0, "disagree": 1}, "mean_difference": 0.18, "mean_absolute_difference_as_percent_of_the_mean_size": 49.3, "mean_absolute_difference_in_changes_between_members_as_percent_of_their_mean_size": 240.0}, "ωB97M-V against r²SCAN+rVV10": {"on_each_member's_sign": {"agree": 2, "disagree": 0}, "on_each_pair's_order": {"agree": 0, "disagree": 0, "too_close_to_tell": 1}, "mean_difference": 0.01, "mean_absolute_difference_as_percent_of_the_mean_size": 8.2, "mean_absolute_difference_in_changes_between_members_as_percent_of_their_mean_size": 120.0}, "RPBE against r²SCAN+rVV10": {"on_each_member's_sign": {"agree": 0, "disagree": 2}, "on_each_pair's_order": {"agree": 0, "disagree": 1}, "mean_difference": 1.36, "mean_absolute_difference_as_percent_of_the_mean_size": 374.0, "mean_absolute_difference_in_changes_between_members_as_percent_of_their_mean_size": 620.0}}}, {"quantity": "the adsorption energy, in eV", "methods_and_checks": ["A model of a step in thermal atomic layer etching. Materials and reagents are varied systematically, so this pair needn't be a known or workable etch. A star marks what is bound to the surface. Each gas is the one written molecule, though some would condense or form dimers, as those of Al and Ga do strongly. Plane-wave PAW DFT on slabs in the DFT code, with no zero-point terms. A learned potential proposed the structures, r²SCAN+rVV10 converged them, and any other method is a single point on those. This sort missed our check against the temperatures at which chlorosilanes begin to exchange Cl for F on fluoride powders, which tests only an order. Over 14 cases, the path's highest point over the free reagent in r²SCAN+rVV10 put 16 of 22 like pairs (73%) in the measured order, where the mark was 75% and chance gives 50%. No other reagent or sort of surface was tested. Si(CH₃)₄, which doesn't react, lay above SiCl₄ on 5 of the 5 fluorides that have both values, where the mark was 5 of 6. No single step's measured barrier was found. RPBE has no dispersion term, so can put a state that dispersion binds, as it does a large adsorbed molecule, far too high. The methods' agreement is therefore also counted without it. A search with twice the effort and another seed led DFT to a highest saddle or a product over 0.1 eV lower in 8 of 28 repeated cases (by up to 1.19 eV), and to another sort of outcome in 3. On bare oxides alone, it found a lower one in 4 of 7. "], "members": [{"member": "CH₃", "note": "F* + Si(CH₃)₄ → CH₃* + SiF(CH₃)₃.", "r²SCAN+rVV10": -1.1, "HSE06-D3(BJ)": -0.98, "rev-vdW-DF2": -0.89, "RPBE": 0.08, "ωB97M-V": -0.99}, {"member": "Cl", "note": "F* + SiCl₄ → Cl* + SiFCl₃.", "r²SCAN+rVV10": -0.74, "HSE06-D3(BJ)": -0.64, "rev-vdW-DF2": -0.54, "RPBE": 0.44, "ωB97M-V": -0.69}], "agreement": {"margin": 0.03, "all methods but RPBE": {"on_each_member's_sign": {"agree": 2, "disagree": 0}, "on_each_pair's_order": {"agree": 1, "disagree": 0}}, "all methods": {"on_each_member's_sign": {"agree": 0, "disagree": 2}, "on_each_pair's_order": {"agree": 1, "disagree": 0}}, "HSE06-D3(BJ) against r²SCAN+rVV10": {"on_each_member's_sign": {"agree": 2, "disagree": 0}, "on_each_pair's_order": {"agree": 1, "disagree": 0}, "mean_difference": 0.11, "mean_absolute_difference_as_percent_of_the_mean_size": 12.0, "mean_absolute_difference_in_changes_between_members_as_percent_of_their_mean_size": 5.6}, "rev-vdW-DF2 against r²SCAN+rVV10": {"on_each_member's_sign": {"agree": 2, "disagree": 0}, "on_each_pair's_order": {"agree": 1, "disagree": 0}, "mean_difference": 0.205, "mean_absolute_difference_as_percent_of_the_mean_size": 22.3, "mean_absolute_difference_in_changes_between_members_as_percent_of_their_mean_size": 2.8}, "ωB97M-V against r²SCAN+rVV10": {"on_each_member's_sign": {"agree": 2, "disagree": 0}, "on_each_pair's_order": {"agree": 1, "disagree": 0}, "mean_difference": 0.08, "mean_absolute_difference_as_percent_of_the_mean_size": 8.7, "mean_absolute_difference_in_changes_between_members_as_percent_of_their_mean_size": 16.7}, "RPBE against r²SCAN+rVV10": {"on_each_member's_sign": {"agree": 0, "disagree": 2}, "on_each_pair's_order": {"agree": 1, "disagree": 0}, "mean_difference": 1.18, "mean_absolute_difference_as_percent_of_the_mean_size": 128.3, "mean_absolute_difference_in_changes_between_members_as_percent_of_their_mean_size": 0.0}}}]}